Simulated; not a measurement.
{"material": "amorphous SiO₂/largely crystalline HfO₂ with an oxide layer of 75% Dy and 25% La", "family": "dipole layers between amorphous silica and largely crystalline hafnia", "design": {"dopant": "La", "codopant": "Dy", "share": 75}, "added_cations_1e14_per_cm2": {"Dy": 5.44, "La": 1.81}, "method": "Learned potentials made this structure. NEP89 quenched the two films, and PET-MAD relaxed them, and then, with every mass set to 25 u, melted the middle of the stack at 5000 K, held it at 3200 K for 4.5 ps, cooled it to 1400 K in 9 ps and then to 100 K, and relaxed it. r²SCAN in our DFT code at 500 eV (PAW, Γ point, dipole correction) then relaxed it for up to 12 steps, towards 0.12 eV/Å. Atoms tagged 0 stayed where the potentials put them, and those tagged 2 moved as one body. The undoped stacks' and crystalline oxides' values were calculated beforehand in our DFT code, with the same PAW files. A threshold shift is the vacuum step of a blank, which is the same stack with a layer of HfO₂, less this stack's. The learned potential is poor for open 4f shells, so it melted Y in place of Dy, and only the DFT relaxation tells the two apart. There Dy is trivalent, with its 4f electrons held in the core, so their levels are left out of the gap.", "check_against_measurements": "This method missed its check: for six elements, differences between mean shifts were 0.32 V off, where 0.25 was allowed and predicting no change gives 0.44. That supports a large change's direction, and not its size. The other quantities are unchecked. Measured with Dy alone, in other stacks: about −0.25 V from a 1 nm cap, of which an unknown share reached the interface (Van Elshocht et al., Journal of Vacuum Science and Technology B 27, 209, 2009).", "limits": "There is no silicon channel, gate metal or fixed charge, and the layer was put at the interface by hand. The potentials have no explicit long-range electrostatics. PET-MAD's energies favour large dipoles more than r²SCAN's do, so it probably exaggerates differences between layers. The slab's free faces can set its gap. The melt's height is fixed by an assumed volume for each oxide, which the added thickness mostly repeats.", "note": "This is one small glass. Its step scatters from glass to glass by 0.6 to 1.2 V, depending on the layer, so only the mean of many is a prediction. A state's shares are as our DFT code divides it among the atoms, and another division would give other shares.", "caution": "Some of these results are doubtful; see the notes after them.", "zero_of_the_shifts": "The blank only adds HfO₂ to HfO₂, which should shift nothing, yet its vacuum step lies 0.26 ± 0.05 V from that of the stack with no layer, for an unknown cause. So the zero of these shifts is unsure by about that much, and those from the blank were mostly more negative than the measured ones.", "threshold_shift_of_all_cells_V": {"mean": -0.403, "standard_error": 0.076, "cells": 128, "mean_from_the_stack_with_no_layer": -0.138}, "r2SCAN": {"vacuum_step_hafnia_less_silica_eV": -1.433, "slab_gap_eV": 3.794, "highest_filled_state_shares": {"O": 0.94, "Si": 0.0, "Hf": 0.05, "Dy": 0.01, "La": 0.0}, "lowest_empty_state_shares": {"O": 0.41, "Si": 0.0, "Hf": 0.59, "Dy": 0.0, "La": 0.0}, "threshold_shift_V": 0.157, "largest_force_left_eV_per_angstrom": 0.111, "dopants": {"Dy": {"effective_coordination_number": 5.75, "oxygen_bond_angstrom": 2.277, "share_of_its_oxygens_on_Si": 0.47, "share_of_its_oxygens_on_Hf": 0.8}, "La": {"effective_coordination_number": 4.75, "oxygen_bond_angstrom": 2.399, "share_of_its_oxygens_on_Si": 0.7, "share_of_its_oxygens_on_Hf": 0.4}}, "Si_O_Si_bridges": 38, "oxygens_on_one_Si": 20, "O_O_bonds": 0}, "structure_from_the_learned_potentials": {"cell_angstrom": [10.5, 10.5, 29.0], "elements": "O O O O O O Si O Si Si Si O O O O O Si Si Si O O O O O O Si Si Si O O O Si O O O O Si O O O O Si O O O O Si Si O O Si Si O O Si O O O O O Si Si Si Si O O O Si O O O Si O O Hf O O Hf Hf Hf O O O Hf O O O O Hf O O O Hf O O Hf O O O O Hf O Hf O O Hf O O O O O O Hf Hf Hf O Hf Hf O O O Hf Hf O Hf O O O Hf O Hf O O O O O O O O Hf Hf O O Hf Dy O O La O O O Dy La O O O Dy O Dy O O O Dy Dy", "tags": "01000110010010111010110110011101111010000110111101110000110000011010101022221112112112212212212122211122122221112211111112221112121121212122221111111111111111111111", "positions_angstrom": [[2.609, 7.785, 8.186], [7.743, 4.418, 11.75], [5.663, 5.964, 8.403], [4.306, 8.141, 6.238], [8.296, 1.01, 6.074], [4.792, 8.751, 15.284], [9.753, 7.937, 9.465], [8.242, 5.737, 7.398], [5.286, 4.387, 8.337], [8.586, 3.238, 11.006], [10.488, 8.053, 6.352], [6.395, 3.799, 7.327], [2.512, 3.85, 12.615], [2.153, 3.563, 5.618], [5.444, 3.299, 9.548], [2.101, 10.24, 8.79], [1.855, 4.942, 11.596], [8.825, 5.439, 5.912], [3.325, 9.108, 8.953], [3.838, 4.085, 7.675], [5.664, 0.798, 10.541], [0.434, 5.158, 12.39], [0.274, 1.742, 5.908], [7.822, 10.437, 11.958], [6.923, 7.999, 13.882], [6.728, 1.001, 6.405], [0.624, 3.317, 6.152], [1.927, 0.806, 14.509], [8.152, 7.328, 9.36], [10.167, 7.224, 10.814], [6.477, 1.127, 8.033], [6.337, 0.523, 12.038], [1.0, 1.112, 13.188], [5.421, 10.005, 12.906], [6.21, 2.022, 12.721], [6.797, 8.0, 7.422], [0.602, 3.379, 9.328], [1.538, 8.068, 5.834], [9.853, 0.628, 8.102], [2.889, 5.972, 6.162], [6.051, 10.086, 5.981], [5.57, 8.799, 16.727], [0.821, 1.78, 9.744], [4.785, 4.361, 5.258], [9.124, 2.633, 15.187], [1.711, 4.27, 10.106], [8.394, 1.232, 15.767], [0.575, 0.273, 9.133], [9.567, 6.902, 5.614], [9.696, 3.856, 9.988], [5.428, 8.608, 13.738], [3.06, 7.838, 11.866], [9.976, 4.324, 5.582], [4.895, 9.647, 8.302], [7.15, 6.618, 8.215], [6.222, 2.207, 5.421], [3.486, 8.685, 10.51], [10.259, 9.569, 9.955], [7.487, 4.775, 5.149], [0.604, 3.731, 7.706], [3.409, 4.463, 6.141], [5.507, 8.925, 6.984], [6.265, 3.812, 5.707], [6.302, 1.86, 9.488], [1.6, 9.867, 15.196], [0.049, 7.833, 8.004], [9.195, 2.493, 12.34], [2.859, 7.511, 6.602], [7.77, 2.232, 10.05], [9.984, 9.557, 6.003], [2.745, 6.283, 11.443], [9.77, 0.587, 6.495], [8.912, 3.633, 21.837], [1.92, 8.884, 21.844], [7.163, 10.298, 22.323], [3.663, 1.238, 23.851], [0.72, 4.858, 15.558], [3.579, 0.762, 18.65], [1.561, 3.079, 19.772], [5.414, 2.385, 23.425], [1.871, 1.726, 18.108], [2.286, 4.325, 18.49], [3.668, 8.929, 23.802], [8.632, 0.756, 19.351], [7.516, 4.103, 17.215], [1.916, 6.162, 22.035], [7.166, 6.488, 23.847], [0.785, 7.229, 19.761], [7.164, 5.047, 22.321], [1.915, 3.634, 21.84], [5.176, 1.874, 18.142], [5.418, 3.631, 21.838], [3.664, 10.297, 22.326], [7.99, 6.557, 16.352], [8.914, 8.882, 21.841], [7.552, 3.247, 13.787], [0.166, 6.488, 23.849], [5.413, 0.91, 22.037], [7.165, 1.239, 23.847], [7.459, 2.387, 19.611], [8.418, 8.286, 15.409], [1.812, 8.454, 12.675], [8.914, 2.385, 23.422], [3.666, 3.68, 23.796], [3.967, 7.392, 19.892], [1.917, 7.633, 23.427], [1.915, 0.912, 22.036], [0.164, 1.24, 23.849], [3.667, 6.486, 23.847], [4.929, 9.736, 17.924], [3.461, 1.115, 14.265], [3.572, 2.354, 20.069], [0.165, 10.299, 22.325], [3.665, 5.047, 22.321], [6.857, 5.93, 18.222], [2.222, 9.576, 18.201], [5.575, 3.166, 19.72], [1.763, 3.545, 16.759], [7.055, 7.422, 19.65], [10.237, 8.325, 16.401], [1.22, 1.9, 15.553], [5.416, 7.634, 23.423], [1.915, 2.385, 23.425], [0.164, 8.93, 23.8], [5.504, 8.644, 19.672], [3.76, 10.063, 20.264], [5.273, 4.584, 18.388], [8.915, 0.909, 22.034], [2.288, 8.359, 19.788], [5.413, 8.882, 21.838], [9.192, 4.832, 16.358], [7.11, 10.14, 20.18], [5.416, 6.159, 22.032], [0.201, 4.598, 20.323], [7.162, 8.931, 23.797], [7.126, 4.792, 20.166], [7.165, 3.682, 23.799], [9.707, 7.857, 13.777], [0.162, 3.681, 23.796], [0.165, 5.049, 22.322], [8.916, 7.634, 23.426], [8.916, 6.161, 22.035], [9.981, 9.755, 19.276], [9.011, 3.906, 19.482], [0.343, 3.291, 13.736], [3.495, 3.537, 15.745], [4.324, 7.7, 12.919], [9.909, 10.027, 12.533], [10.156, 2.05, 19.832], [8.984, 10.453, 14.937], [10.2, 3.653, 17.712], [0.465, 10.322, 17.134], [1.295, 7.606, 14.801], [8.819, 4.858, 14.222], [5.545, 7.393, 17.552], [8.828, 0.943, 17.332], [9.008, 6.223, 12.382], [6.898, 1.752, 15.405], [4.215, 2.953, 13.584], [8.934, 5.796, 18.552], [7.084, 9.292, 16.517], [5.921, 4.087, 14.423], [9.269, 7.703, 19.777], [5.555, 3.288, 16.517]]}, "structure_after_r2SCAN": {"cell_angstrom": [10.5, 10.5, 29.0], "elements": "O O O O O O Si O Si Si Si O O O O O Si Si Si O O O O O O Si Si Si O O O Si O O O O Si O O O O Si O O O O Si Si O O Si Si O O Si O O O O O Si Si Si Si O O O Si O O O Si O O Hf O O Hf Hf Hf O O O Hf O O O O Hf O O O Hf O O Hf O O O O Hf O Hf O O Hf O O O O O O Hf Hf Hf O Hf Hf O O O Hf Hf O Hf O O O Hf O Hf O O O O O O O O Hf Hf O O Hf Dy O O La O O O Dy La O O O Dy O Dy O O O Dy Dy", "tags": "01000110010010111010110110011101111010000110111101110000110000011010101022221112112112212212212122211122122221112211111112221112121121212122221111111111111111111111", "positions_angstrom": [[2.609, 7.785, 8.186], [7.87, 4.425, 11.699], [5.663, 5.964, 8.403], [4.306, 8.141, 6.238], [8.296, 1.01, 6.074], [5.224, 8.388, 14.961], [9.755, 7.973, 9.462], [8.242, 5.737, 7.398], [5.286, 4.387, 8.337], [8.702, 3.29, 10.895], [10.488, 8.053, 6.352], [6.395, 3.799, 7.327], [2.717, 3.811, 12.459], [2.153, 3.563, 5.618], [5.454, 3.29, 9.552], [2.145, 10.259, 8.749], [2.056, 4.92, 11.454], [8.825, 5.439, 5.912], [3.351, 9.113, 8.924], [3.838, 4.085, 7.675], [5.853, 0.756, 10.512], [0.636, 5.159, 12.208], [0.274, 1.742, 5.908], [8.159, 10.399, 11.746], [7.447, 7.745, 13.546], [6.728, 1.001, 6.405], [0.624, 3.317, 6.152], [2.246, 0.737, 14.172], [8.179, 7.324, 9.348], [10.158, 7.388, 10.884], [6.477, 1.127, 8.033], [6.662, 0.422, 11.922], [1.235, 0.984, 12.911], [5.856, 9.827, 12.803], [6.531, 1.902, 12.63], [6.797, 8.0, 7.422], [0.688, 3.392, 9.294], [1.538, 8.068, 5.834], [9.853, 0.628, 8.102], [2.889, 5.972, 6.162], [6.051, 10.086, 5.981], [5.945, 8.593, 16.414], [0.875, 1.797, 9.692], [4.785, 4.361, 5.258], [9.52, 2.456, 14.984], [1.873, 4.234, 9.981], [8.783, 1.088, 15.584], [0.62, 0.301, 9.087], [9.567, 6.902, 5.614], [9.807, 3.95, 9.918], [5.927, 8.342, 13.436], [3.448, 7.677, 11.744], [9.976, 4.324, 5.582], [4.895, 9.647, 8.302], [7.15, 6.618, 8.215], [6.222, 2.207, 5.421], [3.594, 8.686, 10.455], [10.344, 9.58, 9.89], [7.487, 4.775, 5.149], [0.604, 3.731, 7.706], [3.409, 4.463, 6.141], [5.507, 8.925, 6.984], [6.265, 3.812, 5.707], [6.373, 1.882, 9.469], [1.946, 9.841, 14.969], [0.049, 7.833, 8.004], [9.393, 2.51, 12.162], [2.859, 7.511, 6.602], [7.854, 2.338, 9.915], [9.984, 9.557, 6.003], [3.037, 6.185, 11.217], [9.77, 0.587, 6.495], [9.398, 3.449, 21.493], [2.405, 8.7, 21.5], [7.648, 10.114, 21.978], [4.148, 1.054, 23.507], [1.125, 4.867, 15.335], [4.054, 0.614, 18.333], [2.062, 2.948, 19.448], [5.9, 2.201, 23.081], [2.36, 1.613, 17.766], [2.757, 4.21, 18.164], [4.153, 8.746, 23.458], [9.162, 0.614, 19.166], [7.904, 3.981, 16.914], [2.401, 5.978, 21.69], [7.651, 6.305, 23.502], [1.242, 7.049, 19.344], [7.65, 4.864, 21.977], [2.4, 3.451, 21.496], [5.676, 1.688, 17.851], [5.903, 3.447, 21.494], [4.149, 10.113, 21.982], [8.382, 6.473, 16.155], [9.4, 8.698, 21.496], [7.879, 3.095, 13.671], [0.651, 6.305, 23.505], [5.898, 0.727, 21.693], [7.65, 1.056, 23.503], [7.976, 2.22, 19.354], [8.902, 8.214, 15.323], [2.322, 8.202, 12.755], [9.399, 2.202, 23.078], [4.151, 3.496, 23.452], [4.384, 7.269, 19.564], [2.402, 7.45, 23.082], [2.4, 0.728, 21.692], [0.649, 1.056, 23.505], [4.152, 6.303, 23.503], [5.298, 9.551, 17.578], [3.763, 1.064, 13.842], [4.06, 2.198, 19.749], [0.65, 10.115, 21.981], [4.15, 4.864, 21.976], [7.284, 5.769, 17.964], [2.676, 9.454, 17.855], [6.076, 2.974, 19.418], [2.163, 3.475, 16.443], [7.521, 7.263, 19.36], [10.568, 8.33, 16.469], [1.608, 1.861, 15.233], [5.901, 7.45, 23.078], [2.4, 2.201, 23.08], [0.649, 8.746, 23.456], [5.949, 8.472, 19.335], [4.242, 9.914, 19.929], [5.691, 4.42, 18.147], [9.4, 0.725, 21.69], [2.699, 8.233, 19.444], [5.898, 8.699, 21.494], [9.603, 4.747, 16.153], [7.613, 9.951, 19.835], [5.901, 5.976, 21.688], [0.705, 4.47, 19.986], [7.647, 8.747, 23.453], [7.605, 4.623, 19.844], [7.65, 3.498, 23.454], [10.169, 7.688, 13.794], [0.647, 3.498, 23.452], [0.65, 4.866, 21.978], [9.401, 7.45, 23.081], [9.401, 5.977, 21.691], [10.668, 9.742, 19.338], [9.509, 3.763, 19.201], [0.612, 3.223, 13.47], [3.877, 3.462, 15.426], [4.895, 7.464, 12.506], [10.211, 9.778, 12.398], [10.677, 1.958, 19.518], [9.344, 10.307, 14.736], [10.639, 3.499, 17.411], [0.974, 10.392, 16.896], [1.743, 7.472, 14.826], [9.181, 4.706, 14.087], [5.964, 7.223, 17.295], [9.274, 0.75, 17.134], [9.1, 6.212, 12.418], [7.282, 1.622, 15.262], [4.53, 2.948, 13.294], [9.399, 5.644, 18.239], [7.414, 9.187, 16.215], [6.26, 4.009, 14.23], [9.758, 7.645, 19.355], [5.905, 3.18, 16.263]]}, "notes_on_the_results": {"known_limit": "Where our DFT code holds a lanthanide's 4f shell in the core, it uses pslibrary's PAW files with an added f projector. That projector was set by agreement with VASP, so a repeat in VASP isn't wholly independent. "}, "run_times": ["melt and quench of 2 cells with the learned potential PET-MAD, 64 runs (164 atoms): 2,496 to 7,906 s each on 4 vCPUs (AMD EPYC, Intel Xeon).", "r²SCAN relaxation in our DFT code, 128 runs (164 atoms): 144 to 1,318 s each on 16 vCPUs (AMD EPYC, Intel Xeon).", "HSE06 single point in our DFT code, 4 runs (164 atoms): 440 to 667 s each on 16 vCPUs (AMD EPYC)."]}